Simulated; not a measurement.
{"formula": "CaTa2O(P4O13)(P2O7)", "space_group": "C2/m", "property": "electric field gradients and quadrupole couplings", "method": {"name": "r²SCAN", "program": "dft", "known_error": "In our tests on 74 crystals, 83 quadrupole couplings of various elements lay typically 10% from the measured ones, and within 25% four times in five, though small ones can be far off."}, "notes": ["The gradients are for atoms at rest. Vzz is the tensor's principal value of largest size. A coupling is the size of eQVzz/h, for the isotope's tabulated quadrupole moment Q (Stone, IAEA, INDC(NDS)-0833, 2021). A site's number counts its element's sites in the structure's order.", "Spin–orbit coupling is left out, which can move the gradients at and beside Ta. In our tests it moved some heavy elements' by next to nothing, and Bi's in Bi₂Se₃ by over half.", "The remaining notes are on the crystal's structure and ground state.", "In a wide-gap oxide of Ti, V, Nb, Ta, Mo or W, the gap in r²SCAN is typically 0 to 15% below the measured edge of absorption, by our tests."], "caution": "Some of these results are doubtful; see the notes after them.", "values": {"sites": {"Ca": {"Vzz_1e21_V_per_m2": 1.97, "asymmetry": 0.49, "isotope": "43Ca", "quadrupole_coupling_size_MHz": 1.94, "highest_NQR_line_MHz": 0.405}, "Ta1": {"Vzz_1e21_V_per_m2": -15.3, "asymmetry": 0.77, "isotope": "181Ta", "quadrupole_coupling_size_MHz": 1176, "highest_NQR_line_MHz": 236}, "Ta2": {"Vzz_1e21_V_per_m2": -21.6, "asymmetry": 0.01, "isotope": "181Ta", "quadrupole_coupling_size_MHz": 1659, "highest_NQR_line_MHz": 355}, "P1": {"Vzz_1e21_V_per_m2": -6.24, "asymmetry": 0.63}, "P2": {"Vzz_1e21_V_per_m2": -4.05, "asymmetry": 0.88}, "P3": {"Vzz_1e21_V_per_m2": -6.36, "asymmetry": 0.65}, "P4": {"Vzz_1e21_V_per_m2": -5.56, "asymmetry": 0.69}, "O1": {"Vzz_1e21_V_per_m2": 13.2, "asymmetry": 0.49, "Vzz_axis": "at 27° to its shortest bond (to P)", "isotope": "17O", "quadrupole_coupling_size_MHz": 8.17, "highest_NQR_line_MHz": 2.35}, "O2": {"Vzz_1e21_V_per_m2": 8.05, "asymmetry": 0.0, "Vzz_axis": "along c (towards a neighbouring P)", "isotope": "17O", "quadrupole_coupling_size_MHz": 4.98, "highest_NQR_line_MHz": 1.49}, "O3": {"Vzz_1e21_V_per_m2": 14.6, "asymmetry": 0.19, "Vzz_axis": "at 19° to its shortest bond (to P)", "isotope": "17O", "quadrupole_coupling_size_MHz": 9.05, "highest_NQR_line_MHz": 2.69}, "O4": {"Vzz_1e21_V_per_m2": -4.2, "asymmetry": 0.03, "Vzz_axis": "along c (towards a neighbouring Ta)", "isotope": "17O", "quadrupole_coupling_size_MHz": 2.6, "highest_NQR_line_MHz": 0.78}, "O5": {"Vzz_1e21_V_per_m2": 9.24, "asymmetry": 0.13, "Vzz_axis": "towards a neighbouring P", "isotope": "17O", "quadrupole_coupling_size_MHz": 5.72, "highest_NQR_line_MHz": 1.71}, "O6": {"Vzz_1e21_V_per_m2": 13.8, "asymmetry": 0.32, "Vzz_axis": "at 22° to its shortest bond (to P)", "isotope": "17O", "quadrupole_coupling_size_MHz": 8.56, "highest_NQR_line_MHz": 2.52}, "O7": {"Vzz_1e21_V_per_m2": 9.92, "asymmetry": 0.1, "Vzz_axis": "towards a neighbouring P", "isotope": "17O", "quadrupole_coupling_size_MHz": 6.14, "highest_NQR_line_MHz": 1.84}, "O8": {"Vzz_1e21_V_per_m2": 10.7, "asymmetry": 0.04, "Vzz_axis": "towards a neighbouring P", "isotope": "17O", "quadrupole_coupling_size_MHz": 6.63, "highest_NQR_line_MHz": 1.99}, "O9": {"Vzz_1e21_V_per_m2": 10.5, "asymmetry": 0.15, "Vzz_axis": "towards a neighbouring P", "isotope": "17O", "quadrupole_coupling_size_MHz": 6.49, "highest_NQR_line_MHz": 1.94}, "O10": {"Vzz_1e21_V_per_m2": 9.76, "asymmetry": 0.12, "Vzz_axis": "towards a neighbouring P", "isotope": "17O", "quadrupole_coupling_size_MHz": 6.04, "highest_NQR_line_MHz": 1.81}, "O11": {"Vzz_1e21_V_per_m2": 7.73, "asymmetry": 0.03, "Vzz_axis": "towards a neighbouring P", "isotope": "17O", "quadrupole_coupling_size_MHz": 4.78, "highest_NQR_line_MHz": 1.43}, "O12": {"Vzz_1e21_V_per_m2": 7.63, "asymmetry": 0.16, "Vzz_axis": "towards a neighbouring P", "isotope": "17O", "quadrupole_coupling_size_MHz": 4.72, "highest_NQR_line_MHz": 1.41}, "O13": {"Vzz_1e21_V_per_m2": 10.5, "asymmetry": 0.13, "Vzz_axis": "towards a neighbouring P", "isotope": "17O", "quadrupole_coupling_size_MHz": 6.51, "highest_NQR_line_MHz": 1.95}}}, "structure": {"cell": {"a": 13.312, "b": 10.642, "c": 12.413, "beta": 96.08}, "sites": [["Ca", "4i", 0.2248, 0, 0.6334], ["Ta", "4g", 0, 0.2444, 0], ["Ta", "4i", 0.2867, 0, 0.3209], ["P", "4i", 0.1403, 0, 0.9088], ["P", "4i", 0.3434, 0, 0.043], ["P", "8j", 0.0597, 0.2644, 0.6027], ["P", "8j", 0.1108, 0.2399, 0.267], ["O", "4h", 0, 0.3321, 0.5], ["O", "4i", 0.1265, 0, 0.7896], ["O", "4i", 0.2595, 0, 0.9428], ["O", "4i", 0.2779, 0, 0.4601], ["O", "4i", 0.2974, 0, 0.1463], ["O", "8j", 0.0245, 0.1956, 0.3385], ["O", "8j", 0.0573, 0.2386, 0.1497], ["O", "8j", 0.0943, 0.3815, 0.9722], ["O", "8j", 0.0988, 0.1161, 0.9647], ["O", "8j", 0.1014, 0.3701, 0.6764], ["O", "8j", 0.1306, 0.1702, 0.5689], ["O", "8j", 0.1518, 0.364, 0.2991], ["O", "8j", 0.185, 0.1312, 0.2774]], "relaxed_in": "r²SCAN", "starting_structure": "a guess, made by putting other elements into another crystal's structure, and relaxing or resizing it with learned potentials"}, "ground_state": {"method": "r²SCAN", "program": "dft", "energy_above_hull_meV_per_atom": 0, "magnetic_order": "none"}, "notes_on_the_results": {"notes": ["By Löwdin's projections, O1's p orbital along the axis of Vzz holds 1.47 electrons, and the two across it 1.80 each on average; O3's p orbital along the axis of Vzz holds 1.48 electrons, and the two across it 1.82 each on average; O6's p orbital along the axis of Vzz holds 1.48 electrons, and the two across it 1.81 each on average. These counts move charge from anions to cations, so they compare only between sites with like neighbours, and to about 0.03 electron. In our tests such counts followed large changes of a gradient, but not always those of about 10%.", "Where the asymmetry is near 1, Vzz's sign and axis say little."]}, "run_times": {"this_property": ["r²SCAN single point with electric field gradients (60 atoms, 48 k-points): 33 s on 16 vCPUs (AMD EPYC).", "r²SCAN single point (60 atoms, 48 k-points): 43 s on 16 vCPUs (AMD EPYC).", "Together these used 20 vCPU-minutes."]}}